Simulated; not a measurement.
{"material": "amorphous As₃₁Ge₂₇Te₄₂", "nominal_atomic_percent": {"As": 31.0, "Ge": 27.0, "Te": 42.0}, "how_its_cells_were_made": "A learned potential (a NEP) cooled 6 melts of about 100 atoms (starting temperature 1200 K) at 0.7 K/ps, under 0.3 GPa, and another, PET-MAD, annealed them. VASP, in r²SCAN+rVV10 without spin, then relaxed each glass's atoms and volume at 0 K. The melts were cooled under a load, which was chosen to bring six trial glasses near their measured densities. So fast a quench leaves more disorder than a real glass has, and the composition may really crystallise or unmix.", "cell": "Number 6 of 6. One cell's values scatter about the glass's.", "atoms_in_the_cell": {"As": 32, "Ge": 28, "Te": 43}, "structure": {"method": "A learned potential's quench, last relaxed in r²SCAN+rVV10 by our DFT code.", "cubic_cell_side_angstrom": 14.711, "positions_angstrom": {"As": [[7.23, 13.27, 3.23], [9.46, 10.96, 2.47], [9.29, 13.48, 8.35], [14.09, 13.06, 12.74], [3.46, 14.2, 1.72], [7.52, 14.35, 9.84], [3.85, 9.96, 14.64], [8.2, 12.87, 6.23], [9.21, 3.87, 13.44], [0.58, 4.16, 4.6], [1.71, 11.01, 0.61], [3.74, 0.44, 3.97], [3.38, 13.43, 13.37], [5.26, 7.5, 4.0], [11.68, 9.92, 1.9], [5.89, 12.46, 6.92], [1.54, 13.18, 11.55], [5.48, 14.41, 8.47], [9.03, 9.16, 4.18], [5.88, 1.66, 13.88], [2.85, 7.08, 4.52], [11.32, 8.3, 3.78], [4.07, 1.58, 10.54], [4.83, 11.58, 13.06], [5.83, 13.46, 1.16], [5.77, 1.47, 6.78], [10.9, 6.26, 6.86], [12.98, 5.36, 7.82], [6.12, 5.48, 5.22], [4.06, 6.71, 8.39], [5.12, 0.03, 12.13], [2.16, 12.29, 2.7]], "Ge": [[6.2, 9.77, 7.13], [12.62, 6.42, 14.38], [13.19, 3.73, 5.93], [12.61, 12.35, 10.84], [13.27, 0.62, 12.11], [1.56, 11.36, 9.86], [7.9, 2.13, 10.02], [1.1, 7.55, 10.86], [12.89, 11.5, 3.45], [12.74, 8.94, 5.92], [8.96, 5.37, 8.25], [3.81, 5.53, 6.2], [10.59, 6.12, 2.74], [10.45, 0.38, 0.21], [5.27, 13.29, 4.66], [14.67, 7.82, 14.35], [8.96, 11.25, 9.37], [8.85, 12.2, 13.44], [3.21, 3.74, 11.8], [8.45, 6.01, 14.32], [13.31, 8.2, 10.68], [1.84, 0.57, 10.26], [9.58, 10.83, 5.86], [10.34, 4.9, 11.49], [7.67, 0.94, 3.54], [5.46, 11.06, 1.39], [14.65, 0.12, 4.64], [7.2, 3.07, 12.25]], "Te": [[11.19, 12.6, 0.12], [2.68, 5.19, 2.61], [0.95, 14.59, 7.89], [2.37, 3.31, 6.34], [3.59, 8.99, 7.13], [3.74, 3.07, 14.32], [6.54, 10.41, 9.78], [10.45, 10.92, 11.55], [0.01, 10.47, 4.98], [9.44, 7.02, 10.31], [1.7, 6.32, 13.13], [13.66, 9.68, 12.91], [10.39, 3.0, 9.65], [13.81, 10.7, 9.13], [12.46, 1.9, 14.22], [12.62, 1.26, 6.2], [4.21, 10.96, 3.84], [2.56, 12.34, 7.64], [5.77, 5.1, 11.23], [0.35, 2.16, 2.98], [12.91, 5.25, 12.04], [0.3, 2.38, 11.27], [13.82, 13.63, 2.27], [8.79, 0.2, 12.98], [12.63, 4.85, 1.71], [2.88, 9.5, 11.08], [7.94, 5.63, 2.15], [11.25, 12.68, 5.06], [10.38, 9.57, 7.98], [9.88, 1.73, 2.39], [8.27, 1.57, 6.02], [14.52, 7.13, 6.57], [0.71, 8.89, 1.89], [6.3, 3.51, 8.4], [6.4, 7.12, 13.13], [10.72, 4.5, 4.89], [10.39, 7.8, 14.17], [7.67, 9.73, 0.86], [4.95, 6.45, 1.58], [11.78, 14.67, 10.06], [7.41, 7.14, 6.81], [1.81, 5.67, 9.17], [5.42, 2.27, 3.13]]}}, "density": {"method": "The volume that VASP's r²SCAN+rVV10 gave after the learned potential's quench.", "known_error": "It was about 4% under the measured density in 32 chalcogenide glasses and films.", "g_per_cm3": 5.17}, "thermal_conductivity": {"method": "Calculated by the harmonic theory of Allen and Feldman, in r²SCAN+rVV10 without spin, by our plane-wave PAW DFT code. That relaxed the cell's atoms again at its volume, to 0.003 eV/Å, and found its force constants by perturbation theory, at 300 eV and Γ. They were interpolated to 4×4×4 wavevectors, with the long-ranged forces of the Born charges. A mode's diffusivity sums its couplings to the others by the heat flux, and we gave that sum's delta function a Gaussian's standard deviation of 0.35 meV, which is four spacings of the lower half of the modes. The modes have Bose–Einstein statistics, and the structure is frozen at every temperature. Anharmonicity, the long free paths of sound waves, any electrons' heat and a film's interfaces are left out.", "known_error": "It usually reads low, and it failed its check on changes. For about 35 chalcogenide glasses and films at room temperature, it gave a median of about 0.75 of the measured value, and 0.6 to 1.15 for eight in ten. Most bulk selenides read about 0.7, as did Ge₂Sb₂Te₅, the best-measured film, while one laboratory's films and two Te-rich glasses mostly read high. It followed the changes among bulk Ge–Ga–Se glasses, but among like tellurides it did worse than assuming none. Other temperatures are unchecked, and many such glasses soften or crystallise below 600 K.", "at_300_k_w_per_m_k": 0.135, "along_x_y_and_z_at_300_k_w_per_m_k": [0.134, 0.133, 0.138], "by_temperature_w_per_m_k": {"100 K": 0.125, "150 K": 0.131, "200 K": 0.133, "250 K": 0.135, "300 K": 0.135, "400 K": 0.136, "500 K": 0.136, "600 K": 0.137}}, "dielectric_response": {"method": "Perturbation theory in r²SCAN+rVV10 by our DFT code, on one shifted k-point, with the ions' part from the harmonic modes at Γ. One soft mode can dominate that part in a cell.", "known_error": "These weren't checked against measurements, and defect levels in a quenched cell's gap can inflate them. In 99 chalcogenide cells the electronic constant was a median 6% above that of a method in VASP, and the static one 9%. In this cell, the program warned that the k-points may be too few for this response.", "electronic_dielectric_constant": 17.5, "static_dielectric_constant": 25.4, "mean_born_charges_e": {"As": 0.03, "Ge": 1.89, "Te": -1.25}}, "run_times": ["r²SCAN+rVV10 relaxation, perturbation theory with a field and Allen–Feldman sums in our DFT code (103 atoms): 3,017 s on 16 vCPUs (AMD EPYC)."]}